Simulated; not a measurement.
{"formula": "BaPd3", "space_group": "R-3m", "property": "electric field gradients and quadrupole couplings", "method": {"name": "r²SCAN", "program": "our DFT code", "known_error": "In our tests on 74 crystals, none a known magnet or with a U, 83 quadrupole couplings lay typically 10% from the measured ones, but small ones can be far off, and in four salts with nearly degenerate d orbitals Fe's Mössbauer splittings were mostly 1.6 to 3 times too large."}, "notes": ["The gradients are for atoms at rest. Vzz is the tensor's principal value of largest size. A coupling is the size of eQVzz/h, for the isotope's tabulated quadrupole moment Q (Stone, IAEA, INDC(NDS)-0833, 2021). A site's number counts its element's sites in the structure's order.", "The gradients are those of the magnetic state, whose order, uneven filling of the orbitals or slight distortion can give a site a gradient or an asymmetry that the structure's symmetry forbids. Where it makes a site's atoms differ, the largest is given. An NQR line leaves out the hyperfine field of that order, which would split it."], "caution": "Some of these results are doubtful; see the notes after them.", "values": {"sites": {"Ba1": {"Vzz_1e21_V_per_m2": 12.9, "asymmetry": 0.0, "Vzz_axis": "along c", "isotope": "137Ba", "quadrupole_coupling_size_MHz": 73.7, "highest_NQR_line_MHz": 36.9}, "Ba2": {"Vzz_1e21_V_per_m2": 1.36, "asymmetry": 0.0, "Vzz_axis": "along c", "isotope": "137Ba", "quadrupole_coupling_size_MHz": 7.75, "highest_NQR_line_MHz": 3.87}, "Pd1": {"Vzz_1e21_V_per_m2": -11.1, "asymmetry": 0.0, "isotope": "105Pd", "quadrupole_coupling_size_MHz": 177, "highest_NQR_line_MHz": 53.0}, "Pd2": {"Vzz_1e21_V_per_m2": -5.21, "asymmetry": 0.0, "isotope": "105Pd", "quadrupole_coupling_size_MHz": 83.1, "highest_NQR_line_MHz": 24.9}, "Pd3": {"Vzz_1e21_V_per_m2": -8.96, "asymmetry": 0.41, "isotope": "105Pd", "quadrupole_coupling_size_MHz": 143, "highest_NQR_line_MHz": 41.6}}}, "structure": {"cell": {"a": 5.586, "c": 27.155}, "sites": [["Ba", "3a", 0, 0, 0], ["Ba", "6c", 0, 0, 0.1393], ["Pd", "3b", 0, 0, 0.5], ["Pd", "6c", 0, 0, 0.3323], ["Pd", "18h", 0.1665, 0.8335, 0.2514]], "relaxed_in": "r²SCAN", "starting_structure": "a calculated one from the Open Quantum Materials Database"}, "ground_state": {"method": "r²SCAN", "program": "our DFT code", "energy_above_hull_meV_per_atom": 0, "magnetic_order": "ferromagnetic", "kind_of_order_is_decided_in_this_method": false}, "notes_on_the_results": {"notes": ["The gradient at Pd1, Pd2 and Pd3 is what is left of large parts that cancel. In our repeats of gradients over 0.3 × 10²¹ V/m² that passed our other checks, our DFT code's and VASP's sizes differed by over a quarter at 3 of 36 sites of Pd and 12 of 55 of Pt.", "At Pd1, Pd2 and Pd3, a coarser mesh of k-points may change the gradient by up to a quarter, or by 0.04 × 10²¹ V/m² where it is small.", "The remaining notes are on the crystal's structure and ground state.", "The magnetic order is undecided, since the lowest states are too close to rank with confidence. DFT often gives a metal weak moments that the real one lacks, so this one's may not be real."]}, "run_times": {"this_property": ["Our DFT code, r²SCAN single point with electric field gradients, 2 runs (12 atoms, spin-polarised): 41 s (392 k-points) and 61 s (864 k-points) on 16 vCPUs (AMD EPYC)."]}}